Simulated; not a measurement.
{"formula": "Ba2EuB6O12", "space_group": "R-3", "property": "refractive index and optical absorption", "method": {"name": "r²SCAN by independent particles, moved to HSE06's gap, without excitons, local fields, phonons or spin–orbit coupling", "program": "dft", "known_error": "We have no test on magnets, and in our tests on 54 other crystals with direct gaps over 1.2 eV, it missed the refractive index measured below the gap by 3% on average."}, "notes": ["The onsets share the error of HSE06's gap. In our tests on three rock-salt chalcogenides of divalent europium, HSE06's gap was 1 to 1.5 eV narrower than the measured one, and we have no test on its other compounds.", "The remaining notes are on the crystal's structure and ground state.", "r²SCAN can make the volume of a compound of divalent Eu 5% too small.", "r²SCAN puts europium's filled 4f states too high, so the real gap may be much wider than r²SCAN's.", "r²SCAN can choose the wrong magnetic order, or give one to a crystal that really has none."], "caution": "Some of these results are doubtful; see the notes after them.", "values": {"refractive_index_at_long_wavelengths": 1.65, "electronic_permittivity": 2.72, "refractive_index_at_589_nm": 1.68, "refractive_index_at_589_nm_by_polarisation": {"across c": 1.71, "along c": 1.63}, "birefringence_at_long_wavelengths": 0.07, "birefringence_at_589_nm": 0.072, "abbe_number": null, "onset_of_direct_absorption_at_1_per_μm_eV": 3.09, "onset_above_band_gap_eV": 0.9, "onset_of_direct_absorption_at_10_per_μm_eV": 8.95, "direct_absorption_at_589_nm_per_μm": 0, "efficiency_of_an_ideal_solar_cell_0.5_μm_thick_by_direct_absorption_percent": 6.4}, "structure": {"cell": {"a": 7.213, "c": 18.465}, "sites": [["Ba", "6c", 0, 0, 0.2046], ["Eu", "3a", 0, 0, 0], ["B", "18f", 0.0407, 0.2147, 0.5806], ["O", "18f", -0.0048, 0.7404, 0.0907], ["O", "18f", 0.0391, 0.2079, 0.4173]], "relaxed_in": "r²SCAN", "starting_structure": "a guess, made by putting other elements into another crystal's structure, and relaxing or resizing it with learned potentials"}, "ground_state": {"method": "r²SCAN", "program": "dft", "energy_above_hull_meV_per_atom": 4, "magnetic_order": "ferromagnetic", "kind_of_order_is_decided_in_this_method": false}, "notes_on_the_results": {"notes": ["Every transition is moved up by 1.99 eV, which makes the least direct gap 2.21 eV, as in HSE06. The band gap in HSE06 is 2.19 eV, and without phonons nothing is absorbed between the two.", "The transition across r²SCAN's least direct gap, at Γ, is forbidden or nearly so: its Kane energy 2|p|²/m is under 0.01 eV. No transition at that point up to 3.0 eV higher has a mean Kane energy of 1 eV.", "Direct absorption that is under 1 per μm, but can still matter in a thick piece, begins at the least direct gap of 2.21 eV.", "Some polarisation reaches 1 per μm at 3.02 eV, and at 3.13 eV all of them do, a spread of 0.11 eV. By axis, it is first reached at 3.13 eV across c and 3.02 eV along c.", "Up to 9 eV, the mean ε₂, smoothed by 0.1 eV, has peaks of 0.56 at 3.7 eV and 0.26 at 4.8 eV.", "The mean index rises by 0.0254 from 656 to 486 nm, for an Abbe number of 26.8, which doesn't count, since the crystal absorbs at or near those wavelengths.", "Sunlight (AM1.5G) offers 10.8 mA/cm² above the band gap of 2.19 eV, of which a film 500 nm thick on a mirror, with no reflection at its front, absorbs 3.8. With only the radiative loss of a perfect absorber with that gap, a film's efficiency would be 6.4%. That is as uncertain as the absorption near the edge.", "The shift exceeds the gap that it corrects, so the strength of the absorption near the edge is uncertain. Where that absorption is strong, the index is uncertain too, even at long wavelengths. In a magnet one shift for all transitions is crude, and those within an ion's own shell, which colour many such crystals, are missing. r²SCAN misplaces the f levels of Eu, so the transitions from or to them are unreliable.", "The remaining notes are on the crystal's structure and ground state.", "The magnetic order is undecided, since the lowest states are too close to rank with confidence. The spins lie 7.2 Å or more apart and hardly couple, so they would be paramagnetic at all but the lowest temperatures."]}, "run_times": {"this_property": ["HSE06 single point with band energies (21 atoms, 3×3×3 k-mesh, bands at 3 k-points, spin-polarised): 42 s on 16 vCPUs (Intel Xeon).", "r²SCAN single point with independent-particle optics (21 atoms, 150 k-points, 150 bands, k·p interpolation between the k-points, spin-polarised): 48 s on 16 vCPUs (Intel Xeon).", "r²SCAN single point with independent-particle optics (21 atoms, 150 k-points, 1 k-point for the optics, 47 empty bands, spin-polarised): 33 s on 16 vCPUs (Intel Xeon).", "Together these used 33 vCPU-minutes."]}}